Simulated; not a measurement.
{"property": "binding energies and charge levels of a defect pair", "host": "bixbyite In₂O₃", "formula": "In2O3", "space_group": "Ia-3", "defect": "Ga on a site of In next to a vacancy of In", "symbol": "Ga_In–v_In", "method": "The defects' values and the gaps are calculated by DFT, and not measured. The main ones are the hybrid HSE06's, with PBE0's and r²SCAN's beside them where those were obtained. The program is the DFT code (and for some runs version 0.2.0), a plane-wave PAW code, at 420 eV, with one mean-value k-point in each supercell. In every functional the cell is held at r²SCAN's lattice, and the host's sites and the distances between them are r²SCAN's. At each charge r²SCAN relaxed many starts in the small cell (sites, bonds made or broken, spins and random moves), and the best of those in the main cell. HSE06 then relaxed the best few at the charges that might be stable, with further starts where a carrier might settle on one atom. PBE0, whose gap is wider, relaxed HSE06's lowest states again. Charged cells have Kumagai and Oba's correction (Phys. Rev. B 89, 195205), by our own code, with the static permittivity. Band edges are the perfect crystal's in the same functional, a hybrid's from a coarse mesh plus r²SCAN's change to a fine one, and they aren't shifted to the measured gap. As a check of the size, r²SCAN's lowest structures were relaxed again in the large cell. There is no spin–orbit coupling, dispersion term or vibrational energy. Each run's spin is collinear and fixed. Open shells with no net spin were tried only on dangling bonds in a covalent crystal, or where some moments had turned over by themselves. Holes on separate anions were mostly tried only with parallel spins, so their net spin is undecided.", "known_error": "Against 60 measured levels of pairs, most of them in Si and none a deep one in an oxide, this method's HSE06 missed by 0.09 eV on average and by at most 0.42, so close levels or spins may be in the wrong order, and 14 of the 60 came out metastable or at or beyond a band's edge. Against 18 measured binding energies HSE06 missed by 0.21 eV on average and by at most 0.74, nearly always binding too strongly. Other functionals' values weren't checked against measurements. Levels in wide-gap oxides and nitrides are probably less sure, since they move with the share of exact exchange. The large cell moved about 95% of r²SCAN's levels and bindings by 0.09 eV or less, though it tends to move a layered host's further. Searching 61 defects again, with three times the random moves, found a lower state in HSE06 for 5 of them, by 0.2 to 0.5 eV, and at 7 of 183 stable charges.", "definitions": "The two parts are nearest neighbours of their kinds of site, and an interstitial lies beside its partner or on an atom beside it. A binding energy is the separate parts' energy less the pair's, so it's positive where they attract. At a fixed charge the parts share it in the cheapest way that their counted states allow, which may leave a hole (h⁺) or an electron (e⁻) to the crystal. At a given Fermi level each has its own stable charge, and electrons come and go at that level. A neutral defect is the lowest of its neutral state and its charged ones with their carriers given to the crystal, at the band's edge or self-trapped. Each charge has the lowest sites, shape and spin that were found for it, so a level may join states on unlike sites. Levels are thermodynamic. Stable charges, structures and unlabelled values are HSE06's. A level at or just beyond an edge is of a localised state, and may lie inside the real gap, above all where HSE06's is too narrow. Another functional's values are for the same charges, from its own valence band, and may lie outside its own gap. They're left out where no such state was obtained in it, or its lowest isn't counted. A state isn't counted if a carrier has over 30% of its weight spread on the far half of the atoms, so shallow, hydrogen-like levels are missing, and such a donor or acceptor shows as charged across the gap. Nor is one in which the host breaks down at an extreme charge, by joining its anions with more holes than the parts bring or by further atoms leaving their sites, though most that have a milder charge's shape do count, as do most pairs with v_O at +2. Such states weren't searched in full. A state's energy is its cell's less the perfect cell's, with its electrons exchanged at the valence band's top and no reservoir for its atoms. Its nearest atoms are in Å from its middle. An atom's moment is the spin in its share of the cell, which can be a neighbour's dangling bond's. A small v is a vacancy.", "notes_with_values_in_HSE06_unless_they_name_another_method": ["Some of these results are doubtful; see the notes after them."], "band_gap_eV": {"HSE06": 2.6, "PBE0": 3.3, "r2SCAN": 1.66}, "binding_energies": {"at_fixed_charge": [{"reaction": "Ga_In(0) + v_In(+2) → Ga_In–v_In(+2)", "binding_eV": {"HSE06": 0.41, "PBE0": 0.41, "r2SCAN": 0.08}}, {"reaction": "Ga_In(0) + v_In(+1) → Ga_In–v_In(+1)", "binding_eV": {"HSE06": 0.42, "PBE0": 0.43, "r2SCAN": 0.41, "r2SCAN_in_the_large_cell": 0.39}}, {"reaction": "Ga_In(0) + v_In(0) → Ga_In–v_In(0)", "binding_eV": {"HSE06": 0.42, "PBE0": 0.43, "r2SCAN": 0.43, "r2SCAN_in_the_large_cell": 0.42}}, {"reaction": "Ga_In(0) + v_In(-1) → Ga_In–v_In(-1)", "binding_eV": {"HSE06": 0.35, "PBE0": 0.35, "r2SCAN": 0.34, "r2SCAN_in_the_large_cell": 0.36}}, {"reaction": "Ga_In(0) + v_In(-3) → Ga_In–v_In(-3)", "binding_eV": {"HSE06": 0.01, "PBE0": 0.02, "r2SCAN": 0.03, "r2SCAN_in_the_large_cell": 0.03}}], "by_fermi_level_in_HSE06": [{"fermi_level": "the host's own trapped hole's", "reaction": "Ga_In(+1) + v_In(+2) + e⁻ → Ga_In–v_In(+2)", "binding_eV": {"HSE06": 0.28}}, {"fermi_level": "mid-gap", "reaction": "Ga_In(0) + v_In(0) → Ga_In–v_In(0)", "binding_eV": {"HSE06": 0.42}}, {"fermi_level": "the conduction band's bottom", "reaction": "Ga_In(0) + v_In(-3) → Ga_In–v_In(-3)", "binding_eV": {"HSE06": 0.01}}], "between_neutral_defects_in_HSE06": {"binding_eV": {"HSE06": 0.42}, "with_their_carriers_in_the_crystal": []}}, "stable_charges_in_HSE06": [2, 1, 0, -1, -3], "charge_transition_levels": [{"transition": "(+2/+1)", "above_valence_band_eV": {"HSE06": 0.55, "PBE0": 0.93, "r2SCAN": -0.46}, "below_conduction_band_in_HSE06_eV": 2.05}, {"transition": "(+1/0)", "above_valence_band_eV": {"HSE06": 0.83, "PBE0": 1.21, "r2SCAN": 0.27, "r2SCAN_in_the_large_cell": 0.3}, "below_conduction_band_in_HSE06_eV": 1.78}, {"transition": "(0/-1)", "above_valence_band_eV": {"HSE06": 2.21, "PBE0": 2.59, "r2SCAN": 1.41, "r2SCAN_in_the_large_cell": 1.37}, "below_conduction_band_in_HSE06_eV": 0.39}, {"transition": "(-1/-3)", "above_valence_band_eV": {"HSE06": 2.23, "PBE0": 2.61, "r2SCAN": 1.45, "r2SCAN_in_the_large_cell": 1.47}, "below_conduction_band_in_HSE06_eV": 0.38}], "levels_of_metastable_charges_between": [{"transition": "(-1/-2)", "above_valence_band_eV": {"HSE06": 2.47, "r2SCAN": 1.6}, "below_conduction_band_in_HSE06_eV": 0.13}, {"transition": "(-2/-3)", "above_valence_band_eV": {"HSE06": 1.98, "r2SCAN": 1.31}, "below_conduction_band_in_HSE06_eV": 0.62}], "parts_alone": {"Ga_In": {"stable_charges_in_HSE06": [1, 0], "charge_transition_levels": [{"transition": "(+1/0)", "above_valence_band_eV": {"HSE06": 0.24, "PBE0": 0.62}, "below_conduction_band_in_HSE06_eV": 2.36}]}, "v_In": {"stable_charges_in_HSE06": [2, 1, 0, -3], "charge_transition_levels": [{"transition": "(+2/+1)", "above_valence_band_eV": {"HSE06": 0.56, "PBE0": 0.95, "r2SCAN": -0.13, "r2SCAN_in_the_large_cell": -0.11}, "below_conduction_band_in_HSE06_eV": 2.04}, {"transition": "(+1/0)", "above_valence_band_eV": {"HSE06": 0.83, "PBE0": 1.21, "r2SCAN": 0.29, "r2SCAN_in_the_large_cell": 0.33}, "below_conduction_band_in_HSE06_eV": 1.78}, {"transition": "(0/-3)", "above_valence_band_eV": {"HSE06": 2.08, "PBE0": 2.47, "r2SCAN": 1.3, "r2SCAN_in_the_large_cell": 1.3}, "below_conduction_band_in_HSE06_eV": 0.52}], "levels_of_metastable_charges_between": [{"transition": "(0/-1)", "above_valence_band_eV": {"HSE06": 2.13, "PBE0": 2.52, "r2SCAN": 1.32, "r2SCAN_in_the_large_cell": 1.31}, "below_conduction_band_in_HSE06_eV": 0.47}, {"transition": "(-1/-2)", "above_valence_band_eV": {"HSE06": 2.35, "PBE0": 2.73, "r2SCAN": 1.36, "r2SCAN_in_the_large_cell": 1.39}, "below_conduction_band_in_HSE06_eV": 0.25}, {"transition": "(-2/-3)", "above_valence_band_eV": {"HSE06": 1.77, "PBE0": 2.16, "r2SCAN": 1.23, "r2SCAN_in_the_large_cell": 1.21}, "below_conduction_band_in_HSE06_eV": 0.83}]}}, "states": [{"method": "HSE06", "charge": 2, "stable_for_fermi_levels_eV": [0.0, 0.55], "net_spin_μB": 3, "structure": "One Ga lies on a 6-fold site of In, with 5 O at 1.90 to 2.11 Å. A 6-fold site of In is empty, 3.51 Å from the Ga. Of the host's other atoms, these have drawn together: O–O from 2.96 to 1.30 Å. Of the host's other atoms, these have drawn apart: In–O from 2.23 to 3.10 Å. Its largest moments, in μB, are 0.92 on O, 0.91 on O, 0.49 on O and 0.47 on O.", "energy_eV": {"HSE06": 7425.873}, "of_which_Kumagai_Oba_correction_eV": 0.028, "nearest_atoms": ["Ga 0.10 -1.15 1.32", "O 1.63 0.76 -0.88", "O 1.66 1.63 -1.84", "O -0.81 -2.57 2.18", "O -1.15 -0.44 0.04", "O 1.30 -2.32 0.25", "O 1.64 -0.31 2.30", "O -0.97 0.10 2.65", "O -1.29 2.63 -2.57", "O -0.99 -0.26 -3.10", "O -1.00 2.57 0.48"], "next_state_found": {"method": "HSE06", "higher_by_eV": {"HSE06": 0.2}, "net_spin_μB": 3, "structure": "One Ga lies on a 6-fold site of In, with 5 O at 1.90 to 2.13 Å. A 6-fold site of In is empty, 3.51 Å from the Ga. Of the host's other atoms, these have drawn together: O–O from 2.96 to 1.30 Å. Of the host's other atoms, these have drawn apart: In–O from 2.23 to 3.11 Å. Its largest moments, in μB, are 0.90 on O, 0.90 on O, 0.51 on O and 0.45 on O."}}, {"method": "HSE06", "charge": 1, "stable_for_fermi_levels_eV": [0.55, 0.83], "net_spin_μB": 2, "structure": "One Ga lies on a 6-fold site of In, with 5 O at 1.90 to 2.12 Å. A 6-fold site of In is empty, 3.52 Å from the Ga. Of the host's other atoms, these have drawn together: O–O from 2.96 to 1.30 Å. Of the host's other atoms, these have drawn apart: In–O from 2.23 to 3.11 Å. Its largest moments, in μB, are 0.92 on O, 0.49 on O and 0.47 on O.", "energy_eV": {"HSE06": 7426.422}, "of_which_Kumagai_Oba_correction_eV": -0.123, "nearest_atoms": ["Ga 0.10 -1.15 1.33", "O 1.65 0.78 -0.87", "O -0.81 -2.58 2.18", "O -1.14 -0.45 0.08", "O 1.68 1.65 -1.83", "O 1.30 -2.32 0.26", "O 1.64 -0.30 2.30", "O -0.97 0.10 2.67", "O -1.30 2.69 -2.59", "O -1.00 -0.31 -3.05", "O -1.00 2.58 0.49"], "next_state_found": {"method": "HSE06", "higher_by_eV": {"HSE06": 0.25}, "net_spin_μB": 2, "structure": "One Ga lies on a 6-fold site of In, with 6 O at 1.90 to 2.12 Å. A 6-fold site of In is empty, 3.45 Å from the Ga. Of the host's other atoms, these have drawn together: O–O from 2.96 to 1.30 Å. Of the host's other atoms, these have drawn apart: In–O from 2.23 to 3.18 Å and O–In from 2.23 to 3.14 Å. Its largest moments, in μB, are 0.88 on O, 0.50 on O, 0.46 on O and 0.11 on O."}}, {"method": "HSE06", "charge": 0, "stable_for_fermi_levels_eV": [0.83, 2.21], "net_spin_μB": 1, "structure": "One Ga lies on a 6-fold site of In, with 5 O at 1.88 to 2.12 Å. A 6-fold site of In is empty, 3.52 Å from the Ga. Of the host's other atoms, these have drawn together: O–O from 2.96 to 1.30 Å. Of the host's other atoms, these have drawn apart: In–O from 2.23 to 3.12 Å. Its largest moments, in μB, are 0.50 on O and 0.46 on O.", "energy_eV": {"HSE06": 7427.247}, "of_which_Kumagai_Oba_correction_eV": 0, "nearest_atoms": ["Ga 0.11 -1.15 1.32", "O 1.66 0.76 -0.88", "O -1.14 -0.49 0.08", "O -0.81 -2.58 2.18", "O 1.68 1.63 -1.84", "O 1.31 -2.34 0.26", "O 1.66 -0.33 2.30", "O -0.94 0.10 2.67", "O -1.33 2.71 -2.65", "O -1.00 -0.31 -3.06", "O -1.01 2.63 0.43"], "next_state_found": {"method": "HSE06", "higher_by_eV": {"HSE06": 0.27}, "net_spin_μB": 1, "structure": "One Ga lies on a 6-fold site of In, with 5 O at 1.92 to 2.03 Å. A 6-fold site of In is empty, 4.05 Å from the Ga. Of the host's other atoms, these have drawn together: O–O from 2.96 to 1.30 Å. Of the host's other atoms, these have drawn apart: In–O from 2.23 to 3.14 Å and O–In from 2.23 to 3.12 Å. Its largest moments, in μB, are 0.53 on O and 0.44 on O."}}, {"method": "HSE06", "charge": -1, "stable_for_fermi_levels_eV": [2.21, 2.23], "net_spin_μB": 0, "structure": "One Ga lies on a 6-fold site of In, with 5 O at 1.88 to 2.12 Å. A 6-fold site of In is empty, 3.50 Å from the Ga. Of the host's other atoms, these have drawn together: O–O from 2.96 to 1.46 Å. Of the host's other atoms, these have drawn apart: In–O from 2.23 to 3.03 Å.", "energy_eV": {"HSE06": 7429.457}, "of_which_Kumagai_Oba_correction_eV": 0.398, "nearest_atoms": ["Ga 0.10 -1.15 1.32", "O -1.20 -0.52 0.11", "O -0.81 -2.58 2.19", "O 1.74 0.72 -0.82", "O 1.30 -2.34 0.26", "O 1.65 -0.33 2.29", "O 1.77 1.69 -1.92", "O -0.95 0.10 2.67", "O -1.40 2.72 -2.65", "O -1.04 -0.33 -3.07", "O -1.04 2.64 0.45"], "next_state_found": {"method": "HSE06", "higher_by_eV": {"HSE06": 0.32}, "net_spin_μB": 0, "structure": "One Ga lies on a 6-fold site of In, with 6 O at 1.90 to 2.18 Å. A 6-fold site of In is empty, 3.32 Å from the Ga. Of the host's other atoms, these have drawn together: O–O from 2.96 to 1.46 Å. Of the host's other atoms, these have drawn apart: In–O from 2.23 to 3.03 Å and In–O from 2.23 to 3.11 Å."}}, {"method": "HSE06", "charge": -2, "stable_for_fermi_levels_eV": null, "net_spin_μB": 1, "structure": "One Ga lies on a 6-fold site of In, with 6 O at 1.90 to 2.12 Å. A 6-fold site of In is empty, 3.46 Å from the Ga. Its largest moments, in μB, are 0.88 on O and 0.10 on O.", "energy_eV": {"HSE06": 7431.928}, "of_which_Kumagai_Oba_correction_eV": 1.03}, {"method": "HSE06", "charge": -3, "stable_for_fermi_levels_eV": [2.23, 2.6], "net_spin_μB": 0, "structure": "One Ga lies on a 6-fold site of In, with 6 O at 1.87 to 2.21 Å. A 6-fold site of In is empty, 3.86 Å from the Ga.", "energy_eV": {"HSE06": 7433.91}, "of_which_Kumagai_Oba_correction_eV": 1.978, "nearest_atoms": ["Ga -1.44 0.02 -1.29", "O -0.17 1.09 -0.44", "O -0.01 -0.95 -2.33", "O -2.18 1.28 -2.77", "O -2.14 -1.29 0.19", "O -2.65 -1.36 -2.42", "O -2.75 1.34 -0.10", "O 3.00 1.45 0.13", "O 0.25 1.59 2.75", "O -0.17 -1.49 2.47", "O 2.61 -1.63 -0.19", "O 2.93 -1.20 2.90"], "next_state_found": {"method": "HSE06", "higher_by_eV": {"HSE06": 0.02}, "net_spin_μB": 0, "structure": "One Ga lies on a 6-fold site of In, with 6 O at 1.88 to 2.38 Å. A 6-fold site of In is empty, 3.32 Å from the Ga."}}], "search": {"charges_tried": [-5, -4, -3, -2, -1, 0, 1, 2, 3], "r2SCAN_relaxations_in_the_small_cell": 523, "r2SCAN_relaxations_in_the_main_cell": 73, "HSE06_relaxations": 58}, "host_crystal": {"lattice": "relaxed in r²SCAN", "primitive_cell_Å": ["5.0785 5.0785 5.0785", "5.0785 -5.0785 -5.0785", "-5.0785 5.0785 -5.0785"], "atoms_Å": ["In 0.0000 0.0000 0.0000", "In 0.0000 5.0785 0.0000", "In 0.0000 0.0000 -5.0785", "In 5.0785 0.0000 0.0000", "In -2.1945 5.0785 -2.5393", "In 7.2731 0.0000 -2.5393", "In 2.1945 0.0000 -2.5393", "In 2.8840 5.0785 -2.5393", "In 2.5393 2.8840 0.0000", "In 2.5393 2.1945 -5.0785", "In 7.6178 2.1945 0.0000", "In -2.5393 2.8840 -5.0785", "In 0.0000 2.5393 -7.2731", "In 5.0785 2.5393 2.1945", "In 5.0785 2.5393 -2.8840", "In 0.0000 2.5393 -2.1945", "O 0.9685 1.4232 -3.7361", "O 4.1100 3.6553 -1.3424", "O -0.9685 3.6553 -3.7361", "O 6.0471 1.4232 -1.3424", "O 0.9685 8.7339 -1.3424", "O 4.1100 -3.6553 -3.7361", "O -0.9685 6.5017 -1.3424", "O 6.0471 -1.4232 -3.7361", "O 1.3424 6.0471 -3.6553", "O 3.7361 -0.9685 -1.4232", "O 1.3424 4.1100 -1.4232", "O 3.7361 0.9685 -3.6553", "O 3.7361 6.0471 3.6553", "O 1.3424 -0.9685 -8.7339", "O 3.7361 4.1100 1.4232", "O 1.3424 0.9685 -6.5017", "O 1.4232 6.4210 0.9685", "O 3.6553 -1.3424 -6.0471", "O 3.6553 6.4210 -0.9685", "O 1.4232 -1.3424 -4.1100", "O 3.6553 3.7361 -4.1100", "O 1.4232 1.3424 -0.9685", "O 1.4232 3.7361 -6.0471", "O 3.6553 1.3424 0.9685"], "static_permittivity_in_r2SCAN_xx_yy_zz": [10.5, 10.5, 10.5], "supercells": {"small": {"atoms": 80, "nearest_image_Å": 10.2}, "main": {"atoms": 160, "nearest_image_Å": 14.4, "matrix": [[-1, 1, 0], [-1, -1, -2], [-1, -2, -1]], "k_point": [-0.02, 0.52, -0.25]}, "large": {"atoms": 320, "nearest_image_Å": 17.6}}}, "notes_on_the_results": {"notes_with_values_in_HSE06_unless_they_name_another_method": ["Ga_In–v_In(+2) is metastable: in r²SCAN the same atoms are 0.25 eV lower as another defect, which isn't counted and wasn't itself searched. There: One O lies 0.95 Å from a 6-fold site of In, with 1 O at 1.21 Å. One Ga lies on a 6-fold site of In, with 5 O at 1.88 to 2.18 Å. A 4-fold site of O is empty, 1.74 Å from the O and 2.46 Å from the Ga. Those two atoms are 3.43 Å apart. Its largest moments, in μB, are 0.91 on O, 0.82 on O and -0.68 on O. With opposed moments it may be a broken-symmetry stand-in, in which case the true spin state and the gaps to other spins may differ.", "Ga_In–v_In(+2) has more bonds between the host's anions than at -3, so its further holes may be held by the rearranged host as much as by the defect.", "Ga_In–v_In(+1) has more bonds between the host's anions than at -3, so its further holes may be held by the rearranged host as much as by the defect.", "Ga_In–v_In(+1) has a state in which atoms of the host have joined or left their sites to take the further holes, which isn't counted. It would lie under the less positive charges for a Fermi level below 1.20 eV. The state that is given lies 0.38 eV above it.", "Ga_In–v_In(+2) has a state in which atoms of the host have joined or left their sites to take the further holes, which isn't counted. It would lie under the less positive charges for a Fermi level below 0.87 eV. The state that is given lies 0.36 eV above it.", "Ga_In–v_In(+3) has a state in which atoms of the host have joined or left their sites to take the further holes, which isn't counted. It would lie under the less positive charges for a Fermi level below 0.48 eV.", "v_In(+2) is metastable: in r²SCAN the same atoms are 0.21 eV lower as another defect, which isn't counted and wasn't itself searched. There: One O lies 0.93 Å from a 6-fold site of In, with 2 O at 1.32 to 1.39 Å. A 4-fold site of O is empty, 2.07 Å from the O. Of the host's other atoms, these have drawn apart: In–O from 2.21 to 2.97 Å. Its largest moments, in μB, are 0.36 on O, 0.30 on O and 0.17 on O.", "v_In(+2) has another spin within 0.1 eV, so its spin is undecided.", "v_In(+2) has more bonds between the host's anions than at -3, so its further holes may be held by the rearranged host as much as by the defect.", "v_In(+1) has more bonds between the host's anions than at -3, so its further holes may be held by the rearranged host as much as by the defect.", "v_In(+1) has a state in which atoms of the host have joined or left their sites to take the further holes, which isn't counted. It would lie under the less positive charges for a Fermi level below 1.14 eV. The state that is given lies 0.32 eV above it.", "v_In(+2) has a state in which atoms of the host have joined or left their sites to take the further holes, which isn't counted. It would lie under the less positive charges for a Fermi level below 0.83 eV. The state that is given lies 0.27 eV above it.", "In HSE06 the host traps a hole by itself, 0.11 eV from the band's edge, so a further one that a defect holds no more than 0.05 eV deeper isn't counted."]}, "run_times": ["search of many r²SCAN relaxations, four at a time, in the small cell, 13 runs (79 to 80 atoms): 569 to 3,412 s each on 16 vCPUs (AMD EPYC).", "r²SCAN relaxation, in the main cell, 74 runs: 64 to 499 s each on 8 vCPUs (AMD EPYC, Intel Xeon).", "HSE06 band edges, in the primitive cell (40 atoms): 15 s on 32 vCPUs (AMD EPYC).", "r²SCAN band edges, in the primitive cell, 2 runs (40 atoms): 7 to 12 s each on 32 vCPUs (AMD EPYC).", "HSE06 relaxation, in the main cell, 59 runs: 6 to 35 s each on one H100.", "r²SCAN relaxation, in the large cell: 54 s on 32 vCPUs (AMD EPYC).", "r²SCAN relaxation, in the large cell, 5 runs: 6 to 25 s each on one H100.", "PBE0 relaxation, in the main cell, 6 runs: 7 to 13 s each on one H100.", "PBE0 band edges, in the primitive cell (40 atoms): 12 s on 32 vCPUs (AMD EPYC)."]}